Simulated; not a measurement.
{"formula": "In8GaBi2", "space_group": "Immm", "property": "relaxed structure and formation energy", "method": {"name": "r²SCAN", "program": "dft", "known_error": "On alloys and other crystals with few anions or none in our tests, it missed measured formation enthalpies by 0.05 eV per atom and volumes by 1.5% on average. Its competing phases and elements may have used any of our builds. Put on one zero, their energies agreed within 0.13 meV per atom in nine of ten, but about one magnetic run in fifty ended in another state."}, "notes": ["The hull is built from a list of measured and predicted phases of these elements, in the same method. Most of those were relaxed by a learned potential and then loosely by DFT, which in a few left the potential's cell as it was.", "Without spin–orbit coupling, which lowers free atoms of Tl, Pb, Bi and Po, the cohesive energy is too high.", "The states at the Fermi level are averaged over about 0.1 eV.", "A label such as In1 counts that element's sites, in the structure's order.", "The formation energy is relative to tetragonal In, α-Ga and rhombohedral Bi.", "Our list of phases has no other structure of this formula, so none was compared."], "structure": {"cell": {"a": 4.404, "b": 8.238, "c": 16.773}, "sites": [["In", "4g", 0, 0.3151, 0], ["In", "4i", 0, 0, 0.1193], ["In", "8l", 0, 0.2007, 0.3644], ["Ga", "2b", 0, 0.5, 0.5], ["Bi", "4j", 0.5, 0, 0.2584]], "relaxed_in": "r²SCAN", "before_relaxation": {"source": "a calculated one from the Alexandria database", "space_group": "Immm", "cell": {"a": 4.645, "b": 8.193, "c": 16.453}, "sites": [["In", "4g", 0, 0.3141, 0], ["In", "4i", 0, 0, 0.1244], ["In", "8l", 0, 0.2061, 0.3647], ["Ga", "2b", 0, 0.5, 0.5], ["Bi", "4j", 0.5, 0, 0.2689]]}}, "values": {"formation_energy_eV_per_atom": 0.032, "energy_above_hull_meV_per_atom": 74, "cohesive_energy_eV_per_atom": 2.39, "band_gap_eV": 0.0, "states_at_fermi_level_per_eV_per_atom": 0.42, "unenhanced_sommerfeld_coefficient_mJ_per_K2_per_mol_of_atoms": 1.0, "density_g_per_cm3": 7.68, "volume_Å3_per_atom": 27.66, "magnetic_order": "none", "formation_energy_with_spin_orbit_eV_per_atom": 0.035, "band_gap_with_spin_orbit_eV": 0.0, "states_at_fermi_level_with_spin_orbit_per_eV_per_atom": 0.44, "dimensions_of_bonding": 3, "is_polar": false, "nearest_neighbours_Å": {"In–Ga": 2.97, "In–In": 3.05, "In–Bi": 3.21}, "neighbours": {"In1": "7 In (1 at 3.05, 4 at 3.17 and 2 at 3.28 Å) and 2 Ga at 3.40 Å", "In2": "2 Ga at 2.97 Å, 2 Bi at 3.21 Å and 6 In (2 at 3.28 and 4 at 3.32 Å)", "In3": "5 In (2 at 3.17, 1 at 3.31 and 2 at 3.32 Å), 3 Bi (1 at 3.21 and 2 at 3.28 Å) and 1 Ga at 3.36 Å", "Ga": "12 In (4 at 2.97, 4 at 3.36 and 4 at 3.40 Å) [cuboctahedron]", "Bi": "8 In (4 at 3.21 and 4 at 3.28 Å)"}, "lowest_mixture_of_other_formulas": [{"formula": "In", "space_group": "Cmce", "share_of_atoms": 0.545, "formation_energy_eV_per_atom": -0.019, "lies_below_the_elements_reference": true, "structure_is_by_analogy": true}, {"formula": "InBi", "space_group": "F-43m", "share_of_atoms": 0.364, "formation_energy_eV_per_atom": -0.087, "structure_is_from": "the Materials Project"}, {"formula": "Ga", "share_of_atoms": 0.091}], "energy_above_that_mixture_meV_per_atom": 74}, "notes_on_the_results": {"notes": ["DFT reaches this structure both by itself and after a learned potential has taken the relaxation's first steps. No distortion of lower symmetry was looked for, except any that an order of spins or orbitals brings, so the crystal may be unstable against one.", "The values with spin–orbit coupling rest on a further run, with no atom moved. All the others leave it out. The coupling's change in the states at the Fermi level is only rough, above all near a band's edge, since its tetrahedra aren't corrected for the bands' curvature.", "The InBi in the mixture lies 63 meV per atom below a measured form, which is in space group P4/nmm (COD 9008957).", "No moments survive from a start with parallel spins."]}, "run_times": {"relaxation_and_ground_state": ["The learned potential PET-MAD, first guess at the structure, which DFT may not use (11 atoms): 18 s on 4 vCPUs (AMD EPYC).", "r²SCAN single point, 5 runs (11 atoms): from 9 s (135 k-points, light settings) to 19 s (288 k-points) on 4 vCPUs (AMD EPYC), summing to 68 s.", "r²SCAN relaxation, 2 runs (11 atoms): 15 s (135 k-points, 7 steps) and 18 s (288 k-points, 5 steps) on 16 vCPUs (AMD EPYC).", "r²SCAN relaxation (11 atoms, 48 k-points, 4 steps): 15 s on 4 vCPUs (AMD EPYC).", "r²SCAN single point with band energies (11 atoms, 135 k-points, bands at 123 k-points): 13 s on 16 vCPUs (AMD EPYC).", "r²SCAN single point with density of states (11 atoms, 80 k-points, 640-point k-mesh for the density of states): 13 s on 16 vCPUs (AMD EPYC).", "r²SCAN+SOC single point with density of states (11 atoms, 80 k-points, 640-point k-mesh for the density of states): 33 s on 16 vCPUs (AMD EPYC).", "Together these used 31 vCPU-minutes."]}}